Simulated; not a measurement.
{"formula": "ZrTi2GaC", "space_group": "P4/mmm", "property": "Bader charges", "method": {"name": "r²SCAN, with Bader's analysis of the density", "program": "our DFT code", "known_error": "In our tests on over 100 crystals, our DFT code's and VASP's mean charges of an element differed by 0.01 e in the median, and by about 0.3 e at most, in perchlorates, where our DFT code's match a calculation with all the electrons."}, "notes": ["A Bader charge is not an oxidation state: in a salt it's usually smaller, and in an alloy it also counts how the atoms share the space.", "Our own script averages the atoms' charges, and gives any maximum of the density on a bond between two like atoms of a non-metal or metalloid to those atoms.", "Electrons between the atoms, as in an electride, count as an atom's unless the density has a maximum there."], "caution": "The crystal's structure or ground state is in some doubt; see the notes after the results.", "values": {"mean_charges_e": {"Zr": 1.42, "Ti": 1.26, "Ga": -1.6, "C": -2.35}, "mean_basin_volumes_Å3": {"Zr": 14.8, "Ti": 11.7, "Ga": 26.0, "C": 14.1}}, "structure": {"cell": {"a": 4.157, "c": 4.532}, "sites": [["Zr", "1a", 0, 0, 0], ["Ti", "2e", 0, 0.5, 0.5], ["Ga", "1c", 0.5, 0.5, 0], ["C", "1b", 0, 0, 0.5]], "relaxed_in": "r²SCAN", "starting_structure": "a calculated one from the Alexandria database"}, "ground_state": {"method": "r²SCAN", "program": "our DFT code", "energy_above_hull_meV_per_atom": 96, "magnetic_order": "ferromagnetic"}, "notes_on_the_results": {"notes": ["The remaining notes are on the crystal's structure and ground state.", "DFT often gives a metal weak moments that the real one lacks, so this one's may not be real."]}, "run_times": {"this_property": ["Our DFT code, r²SCAN single point with Bader charges (5 atoms, 1,152 k-points, spin-polarised): 21 s on 4 vCPUs (AMD EPYC)."]}}